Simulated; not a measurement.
{"formula": "Co2Se", "space_group": "Cmcm", "property": "magnetic ground state among collinear orders", "method": {"name": "r²SCAN+rVV10", "program": "dft", "known_error": "On metals of V to Ni other than oxides and halides in our tests, it told rightly whether a magnet has a net moment or is an antiferromagnet in 82 of 96, made strong magnets' net moments 14% too large on average, and gave moments to 13 of 22 that have no magnetic order. Its competing phases and elements may have used any of our builds. Put on one zero, their energies agreed within 0.13 meV per atom in nine of ten, but about one magnetic run in fifty ended in another state."}, "notes": ["The moments are spins alone, and a site's is that within a sphere whose radius is about 0.4 of its atom's shortest bond.", "A label such as Co1 counts that element's sites, in the structure's order.", "Moments that are too large can reverse the polarisation's sign, as they do in iron.", "In our tests, without rVV10, r²SCAN made most magnetic metals' net moments too large, a few by over half. A weak moment can be several times too large, and even a large one may not be real.", "r²SCAN puts the magnetic metals Cr, Fe and Co too low in energy beside many of their compounds, so this crystal's energy above the hull may be too high."], "caution": "Some of these results are doubtful; see the notes after them.", "values": {"magnetic_order": "ferromagnetic", "kind_of_order_is_decided_in_this_method": false, "net_moment_μB_per_formula_unit": 3.18, "magnetisation_T": 0.79, "site_moments_μB": {"Co1": 1.91, "Co2": 1.49}, "spin_polarisation_at_fermi_level_percent": -31, "list_of_orders": [{"order": "parallel spins", "energy_meV_per_magnetic_atom": 0}, {"order": "spins opposed in none of the Co1–Co1 pairs at 2.33 Å, none of the Co1–Co2 pairs at 2.38 Å and all at 5.73 Å", "energy_meV_per_magnetic_atom": 0.3}, {"order": "spins opposed in none of the Co1–Co1 pairs at 2.33 Å, half of the Co1–Co2 pairs at 2.38 Å and all at 5.73 Å", "energy_meV_per_magnetic_atom": 93}, {"order": "spins opposed in all of the Co1–Co1 pairs at 2.33 Å, none of the Co1–Co2 pairs at 2.38 Å and none at 5.73 Å", "energy_meV_per_magnetic_atom": 195}]}, "structure": {"cell": {"a": 3.574, "b": 14.639, "c": 3.586}, "sites": [["Co", "4c", 0, 0.051, 0.25], ["Co", "4c", 0, 0.4429, 0.25], ["Se", "4c", 0, 0.6612, 0.25]], "relaxed_in": "r²SCAN+rVV10", "starting_structure": "a calculated one from the Alexandria database"}, "ground_state": {"method": "r²SCAN+rVV10", "program": "dft", "energy_above_hull_meV_per_atom": 134}, "notes_on_the_results": {"notes": ["By their coarse meshes of k-points, the list's energies can be several meV off.", "The polarisation is averaged over about 0.1 eV, and is negative since it favours the minority spin.", "The magnetic order is undecided, since the lowest states are too close to rank with confidence. One of them has opposed spins and no net moment, and the values are for another.", "This is the lowest state found from 26 collinear starts. The list's distances and energies, per Co, are from rougher runs with fewer k-points, on the structure relaxed from parallel spins. With the two compared states relaxed and with the full k-points, the best other state lies 0.3 meV per Co higher. The list leaves out further states, from +96 up."]}}